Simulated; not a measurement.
{"material": "amorphous Si₃₅N₃₃H₂₁C₁₁ at 2.278 g/cm³", "nominal_atomic_percent": {"C": 11.0, "H": 21.0, "N": 33.0, "Si": 35.0}, "how_its_cells_were_made": "Learned potentials (NEPs) cooled 6 melts of about 118 atoms (starting temperature 3700 to 4000 K) at 8 to 8.8 K/ps, at the stated density. Of several coolings of each, the amorphous one of lowest energy was annealed by the learned potential PET-MAD. The amorphous ones were 2 from NEP89 and 4 from the NEP fitted to PBEsol. VASP, in r²SCAN+rVV10 without spin, then relaxed each glass's atoms at 0 K. Springs hindered gas molecules from forming while it was hot. The density is an input. So fast a quench leaves far more dangling bonds than a real film has, and the composition may really crystallise or unmix.", "cell": "Number 6 of 6. One cell's values scatter about the glass's.", "atoms_in_the_cell": {"C": 13, "H": 25, "N": 39, "Si": 41}, "structure": {"method": "A learned potential's quench, last relaxed in r²SCAN+rVV10 by our DFT code.", "cubic_cell_side_angstrom": 11.106, "positions_angstrom": {"C": [[5.12, 0.27, 8.06], [3.1, 1.18, 10.81], [9.91, 0.8, 5.15], [10.6, 5.24, 7.51], [4.58, 0.65, 4.95], [9.41, 2.36, 8.01], [3.76, 1.4, 1.08], [3.25, 7.27, 0.6], [0.98, 2.74, 6.61], [5.2, 6.28, 6.98], [0.75, 1.01, 9.16], [9.23, 7.87, 6.37], [7.67, 2.96, 1.24]], "H": [[1.57, 3.48, 6.06], [4.29, 0.01, 7.38], [4.43, 0.74, 3.87], [4.72, 8.48, 5.38], [8.56, 5.21, 4.37], [8.43, 7.84, 8.82], [2.29, 1.42, 3.9], [2.37, 10.19, 2.43], [3.76, 2.74, 7.54], [5.63, 9.46, 3.53], [9.29, 3.32, 5.67], [3.15, 0.99, 1.9], [3.35, 7.61, 1.64], [5.26, 10.91, 5.09], [1.72, 4.15, 2.1], [1.39, 8.87, 8.19], [3.94, 4.78, 9.22], [8.23, 6.58, 10.43], [0.78, 7.57, 6.02], [9.86, 6.46, 3.76], [1.09, 7.59, 3.42], [3.62, 0.38, 5.4], [1.89, 6.41, 8.25], [2.59, 2.13, 10.6], [2.23, 6.89, 0.49]], "N": [[9.19, 0.56, 2.26], [1.17, 4.1, 9.51], [1.38, 0.99, 3.95], [8.76, 0.85, 10.48], [10.54, 4.86, 0.72], [5.95, 7.03, 0.11], [4.72, 9.82, 0.36], [0.48, 9.27, 7.96], [8.2, 9.7, 3.99], [5.1, 1.91, 5.53], [2.09, 3.75, 1.24], [7.41, 2.19, 3.9], [5.83, 1.44, 10.5], [7.86, 5.11, 7.35], [6.56, 0.22, 1.95], [6.52, 8.81, 7.22], [6.34, 3.2, 7.65], [0.58, 0.33, 1.02], [4.04, 5.73, 9.56], [9.59, 7.4, 3.5], [11.05, 7.83, 1.13], [7.15, 8.6, 1.59], [7.65, 1.1, 6.43], [10.48, 2.64, 11.02], [5.07, 3.24, 2.82], [6.83, 5.61, 2.44], [0.02, 6.95, 9.94], [9.96, 9.82, 10.74], [8.0, 3.65, 9.98], [6.23, 4.45, 5.05], [8.57, 6.46, 0.28], [8.64, 10.31, 8.11], [4.39, 8.51, 9.09], [6.99, 7.23, 4.8], [3.4, 2.51, 8.47], [10.95, 9.88, 3.13], [4.86, 4.45, 0.7], [6.92, 9.59, 9.95], [1.81, 9.51, 10.53]], "Si": [[8.2, 8.72, 7.62], [10.99, 8.75, 6.3], [0.23, 8.61, 10.67], [0.63, 1.05, 5.58], [6.1, 1.59, 6.96], [6.21, 4.12, 1.76], [10.99, 8.19, 2.8], [7.36, 2.17, 10.7], [7.73, 1.5, 2.35], [7.14, 5.63, 4.16], [10.18, 1.76, 9.57], [10.31, 6.5, 0.33], [6.22, 4.78, 6.78], [3.84, 3.25, 1.47], [9.19, 6.15, 7.07], [0.71, 3.8, 0.08], [4.52, 6.88, 8.45], [1.63, 2.63, 8.48], [5.8, 7.7, 6.03], [6.14, 8.78, 0.17], [1.11, 10.95, 2.64], [5.27, 0.37, 0.79], [0.68, 5.74, 8.79], [5.75, 9.64, 8.56], [0.41, 10.98, 7.59], [3.44, 8.85, 10.67], [9.97, 0.14, 0.75], [8.51, 8.11, 4.67], [9.59, 10.74, 3.75], [8.49, 1.9, 5.17], [10.46, 3.51, 7.04], [1.55, 0.16, 10.65], [6.88, 9.77, 2.81], [8.54, 10.29, 9.81], [4.4, 1.38, 9.39], [9.17, 3.77, 0.29], [4.53, 6.04, 0.06], [5.85, 2.93, 4.34], [9.28, 0.52, 7.07], [7.97, 3.58, 8.26], [7.23, 6.87, 1.29]]}}, "density": {"method": "It's an input.", "g_per_cm3": 2.28}, "pressure": {"method": "The static pressure at that density, in r²SCAN+rVV10 by our DFT code.", "known_error": "It was within 1.5 GPa of VASP's in 19 films. It depends on the quench, and isn't a prediction of a deposited film's stress.", "gpa": -4.8}, "thermal_conductivity": {"method": "Calculated by the harmonic theory of Allen and Feldman, in r²SCAN+rVV10 without spin, by our plane-wave PAW DFT code. That relaxed the cell's atoms again at its volume, to 0.003 eV/Å, and found its force constants by perturbation theory, at 500 eV and the k-point (¼, ¼, ¼). They were interpolated to 4×4×4 wavevectors, with the long-ranged forces of the Born charges. A mode's diffusivity sums its couplings to the others by the heat flux, and we gave that sum's delta function a Gaussian's standard deviation of 1.7 meV, which is four spacings of the lower half of the modes. The modes have Bose–Einstein statistics, and the structure is frozen at every temperature. Anharmonicity, the long free paths of sound waves, any electrons' heat and a film's interfaces are left out.", "known_error": "It failed its check, and can read far too low. For 17 films of silicon nitride, silicon and carbon at room temperature, it gave a median 0.7 of the measured value, and 0.4 to 1.0 for eight in ten. It told them apart no better than one constant does. Hydrogenated silicon came out at a third of the measured value, and a bulk diamond-like carbon at under a tenth. Three carbon films read 0.8 to 1.5 at room temperature, and 0.4 to 0.9 at 100 K.", "cautions": ["Some of these results are doubtful; see the notes after them."], "at_300_k_w_per_m_k": 0.919, "along_x_y_and_z_at_300_k_w_per_m_k": [0.791, 1.03, 0.933], "by_temperature_w_per_m_k": {"100 K": 0.36, "150 K": 0.561, "200 K": 0.715, "250 K": 0.831, "300 K": 0.919, "400 K": 1.04, "500 K": 1.11, "600 K": 1.15}, "notes_on_the_results": {"cautions": ["In this cell, halving or doubling the Gaussian changes the value at 100 K by 12%."]}}, "dielectric_response": {"method": "Perturbation theory in r²SCAN+rVV10 by our DFT code, on a shifted 2×2×2 mesh, with the ions' part from the harmonic modes at Γ. One soft mode can dominate that part in a cell.", "known_error": "These weren't checked against measurements, and defect levels in a quenched cell's gap can inflate them. In 16 cells the electronic constant was a median 7% above that of a method in VASP, and the static one 11%.", "electronic_dielectric_constant": 4.14, "static_dielectric_constant": 8.07, "mean_born_charges_e": {"C": -1.65, "H": -0.12, "N": -2.38, "Si": 2.85}}, "run_times": ["r²SCAN+rVV10 relaxation, perturbation theory with a field and Allen–Feldman sums in our DFT code (118 atoms): 787 s on 16 vCPUs (AMD EPYC)."]}